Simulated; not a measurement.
{"formula": "ZrS2", "space_group": "P-3m1", "property": "relaxed structure and ground state", "method": {"name": "r²SCAN0", "program": "dft", "in_general": "The crystal is relaxed with density functional theory in a plane-wave PAW code, using r²SCAN0, a hybrid of r²SCAN with a quarter of exact exchange, with spin. DFT starts from a learned potential's guess (PET-MAD or PET-OMat) where that lies near the starting structure, and from the starting structure too where the guess goes far. A few collinear magnetic orders are tried wherever a moment survives, and the relaxation keeps the starting symmetry unless such an order lowers it. All this is at 0 K, for perfectly ordered crystals, without zero-point energy, spin–orbit coupling, a Hubbard U or long-range dispersion forces. Here r²SCAN relaxes each crystal first and searches its magnetic orders. r²SCAN0 then relaxes it again on a coarser k-mesh, and its energy is corrected to the usual mesh by the change that r²SCAN shows between the two. In HSE06, where we tested it, that leaves an error of about 2 meV per atom in an insulator, and up to 20 in a metal. Where both functionals give a crystal no moments and a gap of over 0.15 eV, and r²SCAN shows that the coarser mesh displaces its structure, that is corrected in the same way.", "caveats": ["Here k is in the reciprocal axes of the conventional cell. r²SCAN0 is meant for wide gaps. In our tests, those that it put under 5 eV were 0.8 eV too wide on average."]}, "structure": {"cell": {"a": 3.683, "c": 6.113}, "sites": [["Zr", "1a", 0, 0, 0], ["S", "2d", "1/3", "2/3", 0.2336]], "relaxed_in": "r²SCAN0", "starting_structure": "a calculated one from the Materials Project", "before_relaxation": {"space_group": "P-3m1", "cell": {"a": 3.691, "c": 6.041}, "sites": [["Zr", "1a", 0, 0, 0], ["S", "2d", "1/3", "2/3", 0.2379]]}}, "values": {"volume_Å3_per_atom": 23.94, "density_g_per_cm3": 3.59, "formation_energy_eV_per_atom": -1.898, "band_gap_eV": 2.82, "least_direct_gap_eV": 3.51, "magnetic_order": "none"}, "notes_on_the_results": {"notes": ["Relaxed ZrS₂: space group P-3m1, 3 atoms in the primitive cell, 23.94 Å³ per atom, 3.59 g/cm³", "Neighbours: Zr has 6 S at 2.56 Å [ZrS₆ octahedron]. S has 3 Zr at 2.56 Å. The shortest Zr–Zr distance is 3.68 Å.", "The strongest bonds, judged by their lengths, form layers, and the shortest contact between those is S–S at 3.89 Å.", "Formation energy: −1.898 eV per atom, from ω-Zr (space group P6/mmm; r²SCAN0 puts this form 18 meV per atom lower than hcp Zr) and orthorhombic S₈ (space group Fddd).", "Magnetism: no moments.", "r²SCAN had relaxed the crystal to 23.99 Å³ per atom.", "Band gap (r²SCAN0): 2.82 eV, indirect, from a point near k = (0.08, 0.08, 0) to L. The least direct gap is 3.51 eV, at Γ. On this structure r²SCAN's gap is 1.39 eV, and its least direct gap is 2.01 eV. Here k is in the reciprocal axes of the conventional cell. r²SCAN0 is meant for wide gaps. In our tests, those that it put under 5 eV were 0.8 eV too wide on average."]}, "run_times": {"this_calculation": ["r²SCAN single point, 5 runs (3 atoms): from 1 s (75 k-points) to 3 s (600 k-points) on 4 vCPUs, summing to 11 s.", "r²SCAN relaxation, 4 runs (3 atoms): from 5 s (144 k-points, 6 steps) to 13 s (600 k-points, 5 steps) on 4 vCPUs (Intel Xeon), summing to 36 s.", "r²SCAN0 relaxation (3 atoms, 75 k-points, 4 steps): 28 s on 16 vCPUs (AMD EPYC).", "r²SCAN0 single point (3 atoms, 75 k-points): 9 s on 16 vCPUs (AMD EPYC).", "r²SCAN single point with band energies, 3 runs (3 atoms, 144 k-points): from 1 s (bands at 67 k-points) to 3 s (bands at 126 k-points) on 4 vCPUs, summing to 6 s.", "r²SCAN0 single point with band energies (3 atoms, 243 k-points, bands at 5 k-points): 20 s on 16 vCPUs (AMD EPYC).", "Together these used 19 vCPU-minutes."]}}